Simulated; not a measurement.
{"formula": "Rb2NaMoOF5", "space_group": "Fmm2", "property": "refractive index and optical absorption", "method": {"name": "r²SCAN+U by independent particles, moved to HSE06's gap, without excitons, local fields, phonons or spin–orbit coupling", "program": "dft", "known_error": "We have no test on magnets, and in our tests on 54 other crystals with direct gaps over 1.2 eV, it missed the refractive index measured below the gap by 3% on average."}, "notes": ["In a magnet one shift for all transitions is crude, and those within an ion's own shell, which colour many such crystals, are missing.", "The onsets share the error of HSE06's gap. In our one test on a magnet of a 4d or 5d metal HSE06's gap was about 2 eV wider than the measured one, and in 44 magnetic insulators of 3d metals it missed by 0.7 eV on average.", "The remaining notes are on the crystal's structure and ground state.", "The gap in r²SCAN+U may be too narrow, but a U on Mo or W can also open a gap in a crystal that is really a metal.", "r²SCAN+U can choose the wrong magnetic order, or give one to a crystal that really has none.", "With a U, an order of the d orbitals can distort a crystal far more than it really does."], "caution": "Some of these results are doubtful; see the notes after them.", "values": {"refractive_index_at_long_wavelengths": 1.58, "electronic_permittivity": 2.51, "refractive_index_at_589_nm": 1.6, "refractive_index_at_589_nm_by_polarisation": {"along a": 1.55, "along b": 1.54, "along c": 1.71}, "birefringence_at_long_wavelengths": 0.148, "birefringence_at_589_nm": 0.167, "abbe_number": null, "onset_of_direct_absorption_at_1_per_μm_eV": 4.2, "onset_above_band_gap_eV": 2.04, "onset_of_direct_absorption_at_10_per_μm_eV": 5.23, "direct_absorption_at_589_nm_per_μm": 0, "efficiency_of_an_ideal_solar_cell_0.5_μm_thick_by_direct_absorption_percent": 0.1}, "structure": {"cell": {"a": 8.512, "b": 8.693, "c": 8.565}, "sites": [["Rb", "8b", 0.25, 0.25, 0], ["Na", "4a", 0, 0, 0.2439], ["Mo", "4a", 0, 0, 0.7618], ["O", "4a", 0, 0, 0.9721], ["F", "4a", 0, 0, 0.5131], ["F", "8c", 0, 0.2375, 0.7522], ["F", "8d", 0.234, 0, 0.7357]], "relaxed_in": "r²SCAN+U (U = 2.7 eV on Mo)", "starting_structure": "a calculated one from the Open Quantum Materials Database"}, "ground_state": {"method": "r²SCAN+U", "program": "dft", "energy_above_hull_meV_per_atom": 48, "magnetic_order": "antiferromagnetic", "kind_of_order_is_decided_in_this_method": false}, "notes_on_the_results": {"notes": ["Every transition is moved up by 0.59 eV, which makes the least direct gap 2.16 eV, as in HSE06. That is also its band gap.", "The transition across r²SCAN+U's least direct gap is forbidden or nearly so: its Kane energy 2|p|²/m is under 0.01 eV. No transition at that point up to 3.0 eV higher has a mean Kane energy of 1 eV.", "Direct absorption that is under 1 per μm, but can still matter in a thick piece, begins at the least direct gap of 2.16 eV.", "Some polarisation reaches 1 per μm at 4.19 eV, but from 4.26 to 4.62 eV none does, and only at 5.17 eV do they all. By axis, it is first reached at 5.17 eV along a, 4.19 eV along b and 4.19 eV along c. In between, the strongest absorption falls back to 0.00 per μm, at 4.34 eV.", "Up to 9 eV, the mean ε₂, smoothed by 0.1 eV, has peaks of 1.7 at 5.4 eV, 1.8 at 6.8 eV, 0.69 at 7.6 eV and 1.8 at 8.9 eV.", "The mean index rises by 0.0137 from 656 to 486 nm, for an Abbe number of 43.9, which doesn't count, since the crystal absorbs at or near those wavelengths.", "Sunlight (AM1.5G) offers 11.3 mA/cm² above the band gap of 2.16 eV, of which a film 500 nm thick on a mirror, with no reflection at its front, absorbs 0.1. With only the radiative loss of a perfect absorber with that gap, a film's efficiency would be 0.1%.", "A weaker band lies below the main absorption, and the onset at 1 per μm may be either's.", "The remaining notes are on the crystal's structure and ground state.", "The crystal's relaxation began in space group I4mm with 10 atoms in the primitive cell, and didn't keep that symmetry.", "The magnetic order is undecided, since the lowest states are too close to rank with confidence.", "The gap depends on the order: in r²SCAN+U and on the same k-points, another state, with a net moment of 2.0 μB per formula unit, has a gap that is 0.14 eV narrower."]}, "run_times": {"this_property": ["HSE06 single point (20 atoms, 32 k-points, spin-polarised): 66 s on 16 vCPUs (Intel Xeon).", "r²SCAN+U single point with independent-particle optics (20 atoms, 108 k-points, 158 bands, k·p interpolation between the k-points, spin-polarised): 74 s on 16 vCPUs (Intel Xeon).", "r²SCAN+U single point with independent-particle optics (20 atoms, 108 k-points, 1 k-point for the optics, 40 empty bands, spin-polarised): 3.9 min on 16 vCPUs (Intel Xeon).", "Together these used 99 vCPU-minutes."]}}